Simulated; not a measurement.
{"formula": "MgHgCd2S4", "space_group": "I-42m", "property": "band gap", "method": {"name": "HSE06, without phonons or spin–orbit coupling, but for the values that name the coupling", "program": "dft", "known_error": "In our tests on 150 semiconductors to which it gave 1 to 4 eV, HSE06 missed the measured gap by 0.3 eV on average, and was up to about 1 eV too narrow in ionic ones."}, "notes": ["The change that spin–orbit coupling makes to the gap is from HSE06 made self-consistent with it."], "structure": {"cell": {"a": 5.8, "c": 11.644}, "sites": [["Mg", "2a", 0, 0, 0], ["Hg", "2b", 0, 0, 0.5], ["Cd", "4d", 0, 0.5, 0.25], ["S", "8i", 0.2409, 0.2409, 0.1227]], "relaxed_in": "r²SCAN+rVV10", "starting_structure": "a calculated one from the Alexandria database"}, "values": {"band_gap_eV": 2.21, "gap_type": "direct", "valence_top_at": "Γ", "conduction_bottom_at": "Γ", "least_direct_gap_eV": 2.21, "band_gap_with_spin_orbit_eV": 2.2, "least_direct_gap_with_spin_orbit_eV": 2.2}, "ground_state": {"method": "r²SCAN+rVV10", "program": "dft", "energy_above_hull_meV_per_atom": 29, "band_gap_eV": 1.6, "band_gap_with_spin_orbit_eV": 1.59, "magnetic_order": "none"}, "run_times": {"this_property": ["HSE06 single point, 2 runs (8 atoms): 7 s (16 k-points) and 35 s (75 k-points) on 16 vCPUs (AMD EPYC).", "HSE06+SOC single point (8 atoms, 16 k-points): 60 s on 16 vCPUs (AMD EPYC).", "Together these used 27 vCPU-minutes."]}}